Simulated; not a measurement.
{"material": "amorphous Si₅₈Sr₂₃Ta₁₉ oxide", "family": "silicate, aluminate and oxynitride glasses", "design": {"Al": 0, "Mg": 0, "Sr": 23, "La": 0, "Y": 0, "Sc": 0, "Ta": 19, "Ti": 0, "nitrogen": 0}, "nominal_atomic_percent": {"Si": 20.24, "Sr": 8.03, "Ta": 6.63, "O": 65.1}, "method": "A learned potential (a NEP fitted to r²SCAN) cooled 16 melts of about 399 atoms from 3761 K at 7 K/ps in LAMMPS. Anions were kept from pairing in the melts, and any percentage of N in the name is of the anions. The densities and neighbours are the potential's, at 300 K, over the 16 that stayed amorphous. The mean coordination counts the anions around a cation, which lie within 2.1 Å of Si, 3.3 Å of Sr and 2.6 Å of Ta. The neighbours are counted in the same way. The rest are means over small cells, which the potential quenched faster. r²SCAN in the DFT code relaxed the atoms without spin, in a cell whose volume the potential had set, and HSE06 was run on the result. A gap lies between a cell's highest filled and lowest empty levels at Γ, so tail and defect states count. The formation energy is from the elements' crystals and O₂ and N₂ molecules, with no correction. The quench is many orders of magnitude faster than any real melt's, and the glass has no hydrogen or pores, so a deposited film may be denser or lighter. This composition may crystallise or unmix when it is really melted.", "check_against_measurements": {"summary": "This method's density was compared with 56 measurements on bulk silicate, aluminate and oxynitride glasses, of which 23 were new after the potential's last refit. It was 4% low on average and 11% low at worst, in the only glass with Ta, and a change between two glasses was off by 3.7% (root mean square). Only one glass had Ti, and every one with nitrogen also had Mg, Sr, Sc, Y or La. The number density is the same quantity over the known mean mass, so it has the same errors. No deposited film was compared, and nor was any gap, formation energy or coordination number.", "properties": {"density": {"bar": "met", "least_change_taken_as_resolved": "8%"}, "number density": {"bar": "met", "least_change_taken_as_resolved": "8%"}}}, "density_g_per_cm3": {"mean": 3.901, "standard_error": 0.016}, "atoms_per_nm3": {"mean": 66.914, "standard_error": 0.285}, "mean_coordination": {"mean": 4.958, "standard_error": 0.014}, "formation_energy_ev_per_atom": {"mean": -3.037, "standard_error": 0.007}, "r2scan_gap_ev": {"mean": 4.094, "standard_error": 0.1}, "hse06_gap_ev": {"mean": 5.279, "standard_error": 0.106}, "each_glass_density_g_per_cm3": [3.934, 3.886, 3.899, 3.943, 3.816, 3.819, 3.763, 3.897, 3.915, 3.947, 4.0, 3.99, 3.897, 3.879, 3.932, 3.891], "neighbours": {"Si": {"O": {"number": 4.002, "distance_angstrom": 1.63}}, "Sr": {"O": {"number": 6.881, "distance_angstrom": 2.682}}, "Ta": {"O": {"number": 5.552, "distance_angstrom": 1.986}}}, "small_cells": {"asked": 6, "relaxed": 6, "with_hse06": 6, "whose_relaxation_ended_early": 0, "with_crystalline_order": 0}, "run_times": ["a learned potential's quench at 7 K/ps in LAMMPS, 4 melts to a run, 4 runs (398 to 402 atoms): 2,687 to 4,129 s each on 4 vCPUs (AMD EPYC).", "a learned potential's quench of 6 small cells in LAMMPS (81 atoms): 220 s on 4 vCPUs (AMD EPYC).", "r²SCAN relaxation, 6 runs (79 to 81 atoms): 52 to 96 s each on 16 vCPUs (Intel Xeon).", "r²SCAN single point, 6 runs (79 to 81 atoms): 6 to 24 s each on 16 vCPUs (AMD EPYC, Intel Xeon).", "HSE06 single point, 6 runs (79 to 81 atoms): 14 to 35 s each on 16 vCPUs (AMD EPYC, Intel Xeon)."]}